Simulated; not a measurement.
{"formula": "Ca2ZrTiGe2O10", "space_group": "P-1", "property": "relaxed structure and formation energy", "method": {"name": "r²SCAN", "program": "dft", "known_error": "On oxides and halides in our tests, it missed measured formation enthalpies by 0.07 eV per atom and volumes by 1% on average. Its competing phases and elements may have used any of our builds. Put on one zero, their energies agreed within 0.13 meV per atom in nine of ten, but about one magnetic run in fifty ended in another state."}, "notes": ["The hull is built from a list of measured and predicted phases of these elements, in the same method. Most of those were relaxed by a learned potential and then loosely by DFT, which in a few left the potential's cell as it was.", "In our tests the cohesive energies of 22 transition metals missed by 0.4 eV per atom on average, and a compound carries its elements' errors in proportion.", "A label such as O1 counts that element's sites, in the structure's order.", "Our list of phases has no other structure of this formula, so none was compared.", "In a wide-gap oxide of Ti, V, Nb, Ta, Mo or W, the gap in r²SCAN is typically 0 to 15% below the measured edge of absorption, by our tests."], "values": {"formation_energy_eV_per_atom": -2.92, "energy_above_hull_meV_per_atom": 5, "cohesive_energy_eV_per_atom": 6.09, "band_gap_eV": 3.65, "gap_is_direct": false, "least_direct_gap_eV": 3.74, "density_g_per_cm3": 4.31, "volume_Å3_per_atom": 12.64, "magnetic_order": "none", "dimensions_of_bonding": 3, "is_polar": false, "nearest_neighbours_Å": {"Ge–O": 1.74, "Ti–O": 1.87, "Zr–O": 2.04, "Ca–O": 2.29}, "neighbours": {"Ca": "8 O at 2.29 to 2.92 Å", "Zr": "6 O (2 at 2.04, 2 at 2.09 and 2 at 2.12 Å) [ZrO₆ octahedron, angles 86 to 94°]", "Ti": "6 O (2 at 1.87, 2 at 2.02 and 2 at 2.04 Å) [TiO₆ octahedron, angles 86 to 94°]", "Ge": "4 O (2 at 1.74 and 2 at 1.77 Å) [GeO₄ tetrahedron, angles 102 to 119°]", "O1": "1 Ti at 1.87 Å, 1 Zr at 2.04 Å (Ti–O–Zr 139°) and 1 Ca at 2.29 Å", "O2 and O5": "1 Ge at 1.77 Å, 1 Ti at 2.02 to 2.04 Å (Ge–O–Ti 122 to 131°) and 2 Ca at 2.39 to 2.72 Å", "O3": "1 Ge at 1.74 Å, 1 Zr at 2.09 Å (Ge–O–Zr 139°) and 1 Ca at 2.39 Å", "O4": "1 Ge at 1.74 Å, 1 Zr at 2.12 Å (Ge–O–Zr 128°) and 2 Ca at 2.47 and 2.92 Å"}, "shortest_distances_of_other_pairs_Å": {"Ca–Ge": 3.2, "Ti–Ge": 3.34, "Ca–Ti": 3.38, "Zr–Ge": 3.48, "Ca–Zr": 3.48, "Zr–Ti": 3.66, "Ca–Ca": 3.84}, "lowest_mixture_of_other_formulas": [{"formula": "CaTiGeO5", "space_group": "C2/c", "share_of_atoms": 0.5, "formation_energy_eV_per_atom": -2.863, "structure_is_from": "the Materials Project"}, {"formula": "CaGeO3", "space_group": "I4_1/a", "share_of_atoms": 0.312, "formation_energy_eV_per_atom": -2.536, "structure_is_from": "the Materials Project"}, {"formula": "ZrO2", "space_group": "P2_1/c", "share_of_atoms": 0.188, "formation_energy_eV_per_atom": -3.742, "structure_is_from": "the Materials Project"}], "energy_above_that_mixture_meV_per_atom": 5}, "structure": {"cell": {"a": 5.479, "b": 5.728, "c": 7.316, "alpha": 104.93, "beta": 101.63, "gamma": 107.1}, "sites": [["Ca", "2i", 0.3356, 0.6772, 0.7063], ["Zr", "1a", 0, 0, 0], ["Ti", "1b", 0, 0, 0.5], ["Ge", "2i", 0.3248, 0.6865, 0.2538], ["O", "2i", 0.0921, 0.9405, 0.7389], ["O", "2i", 0.0769, 0.6773, 0.3764], ["O", "2i", 0.2855, 0.3766, 0.1091], ["O", "2i", 0.3187, 0.8858, 0.1101], ["O", "2i", 0.3821, 0.2315, 0.55]], "relaxed_in": "r²SCAN", "before_relaxation": {"source": "a calculated one from the Materials Project", "space_group": "P-1", "cell": {"a": 5.682, "b": 5.735, "c": 7.407, "alpha": 104.13, "beta": 104.07, "gamma": 105.89}, "sites": [["Ca", "2i", 0.3173, 0.667, 0.7415], ["Zr", "1a", 0, 0, 0], ["Ti", "1b", 0, 0, 0.5], ["Ge", "2i", 0.332, 0.6867, 0.2549], ["O", "2i", 0.0757, 0.9272, 0.738], ["O", "2i", 0.1115, 0.6915, 0.3898], ["O", "2i", 0.2698, 0.378, 0.0912], ["O", "2i", 0.3266, 0.8935, 0.1117], ["O", "2i", 0.3592, 0.2534, 0.5771]]}}, "notes_on_the_results": {"notes": ["DFT reaches this structure both by itself and after a learned potential has taken the relaxation's first steps. No distortion of lower symmetry was looked for, except any that an order of spins or orbitals brings, so the crystal may be unstable against one.", "Through its 8 O, Ca shares edges with 3 Ca, 2 Zr, 2 Ti and 2 Ge, and corners with 1 Ti and 3 Ge. Through its 6 O, Zr shares edges with 4 Ca, and corners with 2 Ti and 4 Ge. Through its 6 O, Ti shares edges with 4 Ca, and corners with 2 Ca, 2 Zr and 4 Ge. Through its 4 O, Ge shares edges with 2 Ca, and corners with 3 Ca, 2 Zr and 2 Ti.", "The formation energy is relative to fcc Ca, ω-Zr (lower in r²SCAN than its usual form), ω-Ti (lower in r²SCAN than its usual form), diamond Ge and O₂ molecules.", "No moments survive from a start with parallel spins.", "The band gap is indirect, from a point near k = (0.14, 0.31, −0.42) to Γ. The least direct gap lies at a point near k = (0.05, 0.34, −0.4). Here k is in the reciprocal axes of the conventional cell."]}, "run_times": {"relaxation_and_ground_state": ["The learned potential PET-MAD, first guess at the structure, which DFT may not use (16 atoms): 25 s on 4 vCPUs (AMD EPYC).", "r²SCAN single point, 2 runs (16 atoms): 16 s (60 k-points, spin-polarised) and 42 s (210 k-points) on 4 vCPUs (Intel Xeon 6975P-C).", "r²SCAN single point (16 atoms, 48 k-points, spin-polarised): 9 s on 16 vCPUs (AMD EPYC).", "r²SCAN relaxation, 2 runs (16 atoms): 19 s (36 k-points, 6 steps) and 24 s (60 k-points, 5 steps) on 4 vCPUs.", "r²SCAN single point with band energies, 3 runs (16 atoms, 60 k-points): from 14 s (bands at 59 k-points) to 26 s (bands at 190 k-points) on 4 vCPUs (Intel Xeon 6975P-C), summing to 54 s.", "Together these used 14 vCPU-minutes."]}}